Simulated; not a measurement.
{"material": "amorphous SiO₂/largely crystalline HfO₂ with an oxide layer of 75% Ba and 25% Ge", "family": "dipole layers between amorphous silica and largely crystalline hafnia", "design": {"dopant": "Ba", "codopant": "Ge", "share": 25}, "added_cations_1e14_per_cm2": {"Ba": 5.44, "Ge": 1.81}, "method": "Learned potentials made this structure. NEP89 quenched the two films, and PET-MAD relaxed them, and then, with every mass set to 25 u, melted the middle of the stack at 5000 K, held it at 3200 K for 4.5 ps, cooled it to 1400 K in 9 ps and then to 100 K, and relaxed it. r²SCAN at 500 eV (PAW, Γ point, dipole correction) then relaxed it for up to 12 steps, towards 0.12 eV/Å. Atoms tagged 0 stayed where the potentials put them, and those tagged 2 moved as one body. The undoped stacks' and crystalline oxides' values were calculated beforehand in the DFT code, with the same PAW files. A threshold shift is the vacuum step of a blank, which is the same stack with a layer of HfO₂, less this stack's.", "check_against_measurements": "This method missed its check: for six elements, differences between mean shifts were 0.32 V off, where 0.25 was allowed and predicting no change gives 0.44. That supports a large change's direction, and not its size. The other quantities are unchecked. No measured shift was compared for Ba. No measured shift was compared for Ge.", "limits": "There is no silicon channel, gate metal or fixed charge, and the layer was put at the interface by hand. The potentials have no explicit long-range electrostatics. PET-MAD's energies favour large dipoles more than r²SCAN's do, so it probably exaggerates differences between layers. The slab's free faces can set its gap. The melt's height is fixed by an assumed volume for each oxide, which the added thickness mostly repeats.", "note": "This is one small glass. Its step scatters from glass to glass by 0.6 to 1.2 V, depending on the layer, so only the mean of many is a prediction. A state's shares are as the DFT code divides it among the atoms, and another division would give other shares.", "zero_of_the_shifts": "The blank only adds HfO₂ to HfO₂, which should shift nothing, yet its vacuum step lies 0.26 ± 0.05 V from that of the stack with no layer, for an unknown cause. So the zero of these shifts is unsure by about that much, and those from the blank were mostly more negative than the measured ones.", "threshold_shift_of_all_cells_V": {"mean": -1.152, "standard_error": 0.093, "cells": 126, "mean_from_the_stack_with_no_layer": -0.889}, "r2SCAN": {"vacuum_step_hafnia_less_silica_eV": -0.133, "slab_gap_eV": 3.615, "highest_filled_state_shares": {"O": 0.93, "Si": 0.0, "Hf": 0.04, "Ba": 0.03, "Ge": 0.0}, "lowest_empty_state_shares": {"O": 0.63, "Si": 0.02, "Hf": 0.03, "Ba": 0.11, "Ge": 0.21}, "threshold_shift_V": -1.557, "largest_force_left_eV_per_angstrom": 0.074, "dopants": {"Ba": {"effective_coordination_number": 4.8, "oxygen_bond_angstrom": 2.66, "share_of_its_oxygens_on_Si": 0.48, "share_of_its_oxygens_on_Hf": 0.52}, "Ge": {"effective_coordination_number": 3.96, "oxygen_bond_angstrom": 1.757, "share_of_its_oxygens_on_Si": 0.0, "share_of_its_oxygens_on_Hf": 0.86}}, "Si_O_Si_bridges": 45, "oxygens_on_one_Si": 6, "O_O_bonds": 0}, "structure_from_the_learned_potentials": {"cell_angstrom": [10.5, 10.5, 30.0], "elements": "O O O O O O O O O Si O O Si Si O Si Si Si O O O O O O O Si O O O O O Si O O O O O O O O O O Si Si Si O Si O O O Si O O O Si Si O O Si Si Si O Si O Si Si O O Si O Si Si O Hf O O O O O O O Hf Hf O O O Hf Hf O Hf O O O Hf Hf O Hf O O O Hf O O O O O O Hf O O O O Hf O O Hf O Hf Hf O O O O Hf O Hf O O O O O Hf O Hf Hf O Hf Hf O Hf O Hf O O Ba O O O O Ba Ba O Ge O O Ba O O Ge Ba O Ba", "tags": "100100010010101110101101110110001101111000110010000000101110111110110000222121121221112121122211111112121211212221111122122112111222221221222122111111111111111111", "positions_angstrom": [[1.746, 2.117, 10.47], [7.977, 2.748, 7.096], [0.426, 9.484, 7.678], [1.519, 9.572, 11.438], [2.584, 2.646, 5.968], [4.185, 0.449, 6.429], [9.515, 9.741, 5.491], [1.354, 5.688, 9.971], [2.039, 4.202, 7.994], [7.746, 1.691, 8.291], [10.206, 1.097, 11.412], [6.371, 1.012, 7.834], [2.937, 1.697, 9.501], [0.568, 9.525, 6.052], [5.84, 5.37, 16.931], [5.465, 5.573, 9.798], [1.34, 6.526, 13.323], [9.56, 9.828, 8.466], [6.224, 10.194, 10.609], [1.297, 8.131, 5.554], [8.974, 5.987, 10.303], [3.988, 2.928, 9.763], [8.597, 4.931, 5.854], [9.57, 9.436, 12.572], [7.508, 1.98, 9.886], [2.394, 3.491, 13.596], [0.085, 3.268, 6.466], [7.5, 9.481, 14.177], [6.15, 6.968, 10.075], [8.351, 9.051, 7.71], [9.152, 0.88, 8.296], [5.559, 10.349, 7.087], [3.482, 3.326, 12.417], [0.138, 6.143, 12.231], [2.138, 6.81, 7.73], [3.81, 0.434, 9.94], [9.72, 9.397, 10.021], [5.612, 2.114, 11.696], [2.049, 5.085, 13.795], [9.245, 4.48, 8.438], [2.243, 1.184, 8.12], [7.773, 6.522, 7.805], [8.56, 10.46, 13.457], [2.89, 8.891, 12.128], [9.147, 3.828, 6.93], [1.614, 5.299, 5.671], [4.573, 3.279, 11.255], [8.038, 7.598, 5.468], [1.598, 0.23, 5.718], [6.657, 4.666, 9.065], [1.607, 3.85, 6.476], [4.051, 5.562, 8.988], [10.165, 6.702, 6.834], [6.602, 9.758, 5.947], [6.783, 1.179, 11.098], [1.216, 6.734, 6.395], [0.729, 7.291, 14.55], [1.083, 2.67, 13.017], [4.813, 9.684, 9.888], [2.69, 1.112, 6.551], [10.475, 5.39, 10.805], [2.485, 7.358, 12.509], [10.483, 10.002, 11.344], [4.052, 8.684, 10.934], [0.57, 2.454, 11.487], [8.066, 5.465, 8.986], [5.222, 4.751, 11.199], [7.715, 0.849, 12.359], [8.619, 6.443, 6.432], [5.19, 9.317, 8.319], [2.451, 5.576, 8.742], [8.099, 9.102, 6.098], [5.565, 3.933, 22.714], [4.096, 7.433, 24.102], [2.8, 2.186, 24.476], [4.21, 5.71, 20.608], [5.242, 9.183, 24.527], [6.928, 5.632, 20.828], [9.716, 7.343, 18.766], [8.095, 3.934, 22.524], [7.011, 7.4, 18.88], [6.682, 5.683, 23.005], [1.431, 2.186, 23.002], [0.18, 2.338, 16.962], [9.71, 3.931, 18.795], [1.73, 7.394, 18.857], [1.432, 9.185, 22.999], [0.477, 5.755, 19.23], [10.493, 2.183, 24.528], [3.11, 0.37, 20.358], [9.505, 9.155, 20.504], [2.801, 9.188, 24.474], [2.799, 5.689, 24.475], [4.095, 0.433, 24.104], [8.346, 3.932, 20.464], [9.494, 2.237, 20.665], [3.134, 3.93, 20.416], [4.208, 2.157, 20.645], [4.533, 3.924, 18.833], [7.102, 3.954, 18.798], [5.725, 9.17, 18.884], [2.845, 7.435, 22.517], [1.726, 9.184, 20.804], [5.24, 5.682, 24.527], [1.732, 0.456, 18.848], [8.05, 5.686, 24.481], [7.016, 0.49, 18.99], [5.628, 2.102, 19.182], [0.315, 3.936, 22.715], [6.988, 9.168, 20.823], [0.316, 7.435, 22.714], [10.494, 9.185, 24.527], [9.346, 7.434, 24.107], [1.774, 3.957, 18.896], [1.705, 2.183, 20.856], [5.663, 5.787, 19.151], [9.483, 5.658, 20.642], [0.42, 9.182, 18.945], [4.094, 3.932, 24.105], [8.096, 0.435, 22.522], [8.399, 4.152, 16.192], [8.052, 2.187, 24.482], [8.097, 7.434, 22.523], [0.491, 2.108, 19.222], [1.698, 5.687, 20.866], [6.683, 2.185, 23.007], [4.488, 0.486, 18.76], [6.92, 2.272, 20.842], [4.474, 7.382, 18.718], [2.845, 0.435, 22.518], [5.567, 0.435, 22.715], [9.348, 0.433, 24.106], [0.317, 0.435, 22.711], [1.431, 5.686, 23.001], [3.109, 7.491, 20.361], [5.242, 2.184, 24.532], [6.683, 9.184, 23.004], [8.367, 0.397, 20.46], [5.569, 7.434, 22.714], [9.345, 3.934, 24.108], [8.051, 9.187, 24.48], [8.343, 7.459, 20.382], [2.843, 3.935, 22.52], [10.493, 5.685, 24.529], [8.306, 0.444, 16.754], [10.284, 3.788, 11.029], [0.048, 9.359, 16.991], [9.715, 0.52, 18.902], [4.252, 9.176, 20.493], [9.282, 7.374, 16.106], [7.507, 7.839, 11.793], [9.43, 0.834, 14.442], [6.817, 3.949, 17.013], [2.846, 2.852, 14.981], [3.342, 9.767, 13.386], [5.194, 0.116, 14.992], [6.049, 9.422, 16.969], [6.156, 2.346, 16.901], [9.955, 3.904, 17.011], [1.272, 0.465, 15.229], [0.392, 5.366, 16.96], [3.084, 4.876, 16.629]]}, "structure_after_r2SCAN": {"cell_angstrom": [10.5, 10.5, 30.0], "elements": "O O O O O O O O O Si O O Si Si O Si Si Si O O O O O O O Si O O O O O Si O O O O O O O O O O Si Si Si O Si O O O Si O O O Si Si O O Si Si Si O Si O Si Si O O Si O Si Si O Hf O O O O O O O Hf Hf O O O Hf Hf O Hf O O O Hf Hf O Hf O O O Hf O O O O O O Hf O O O O Hf O O Hf O Hf Hf O O O O Hf O Hf O O O O O Hf O Hf Hf O Hf Hf O Hf O Hf O O Ba O O O O Ba Ba O Ge O O Ba O O Ge Ba O Ba", "tags": "100100010010101110101101110110001101111000110010000000101110111110110000222121121221112121122211111112121211212221111122122112111222221221222122111111111111111111", "positions_angstrom": [[1.744, 2.107, 10.452], [7.977, 2.748, 7.096], [0.426, 9.484, 7.678], [1.485, 9.462, 11.386], [2.584, 2.646, 5.968], [4.185, 0.449, 6.429], [9.515, 9.741, 5.491], [1.348, 5.667, 9.964], [2.039, 4.202, 7.994], [7.746, 1.691, 8.291], [10.217, 1.03, 11.372], [6.371, 1.012, 7.834], [2.939, 1.671, 9.508], [0.568, 9.525, 6.052], [5.632, 5.423, 16.749], [5.465, 5.564, 9.804], [1.332, 6.472, 13.295], [9.56, 9.828, 8.466], [6.206, 10.176, 10.618], [1.297, 8.131, 5.554], [8.974, 5.968, 10.3], [4.003, 2.892, 9.752], [8.597, 4.931, 5.854], [9.522, 9.361, 12.522], [7.493, 1.972, 9.881], [2.366, 3.429, 13.574], [0.085, 3.268, 6.466], [7.453, 9.434, 14.09], [6.157, 6.953, 10.093], [8.351, 9.051, 7.71], [9.152, 0.88, 8.296], [5.559, 10.349, 7.087], [3.466, 3.289, 12.4], [0.117, 6.079, 12.225], [2.138, 6.81, 7.73], [3.792, 0.399, 9.949], [9.702, 9.352, 9.994], [5.61, 2.091, 11.706], [2.018, 5.024, 13.764], [9.245, 4.48, 8.438], [2.243, 1.184, 8.12], [7.773, 6.522, 7.805], [8.545, 10.407, 13.411], [2.86, 8.81, 12.08], [9.147, 3.828, 6.93], [1.614, 5.299, 5.671], [4.569, 3.249, 11.251], [8.038, 7.598, 5.468], [1.598, 0.23, 5.718], [6.657, 4.666, 9.065], [1.607, 3.85, 6.476], [4.051, 5.562, 8.988], [10.165, 6.702, 6.834], [6.602, 9.758, 5.947], [6.779, 1.156, 11.093], [1.216, 6.734, 6.395], [0.746, 7.264, 14.512], [1.057, 2.629, 12.98], [4.806, 9.654, 9.892], [2.69, 1.112, 6.551], [10.469, 5.347, 10.79], [2.491, 7.265, 12.457], [10.462, 9.93, 11.32], [4.028, 8.625, 10.888], [0.548, 2.407, 11.458], [8.066, 5.465, 8.986], [5.218, 4.722, 11.192], [7.736, 0.852, 12.335], [8.619, 6.443, 6.432], [5.19, 9.317, 8.319], [2.451, 5.576, 8.742], [8.099, 9.102, 6.098], [5.343, 3.988, 22.552], [3.874, 7.488, 23.939], [2.578, 2.241, 24.314], [3.997, 5.766, 20.439], [5.02, 9.238, 24.365], [6.706, 5.686, 20.657], [9.491, 7.402, 18.624], [7.873, 3.989, 22.362], [6.787, 7.45, 18.715], [6.46, 5.738, 22.842], [1.209, 2.241, 22.839], [-0.038, 2.381, 16.827], [9.466, 3.972, 18.634], [1.508, 7.431, 18.694], [1.211, 9.24, 22.837], [0.248, 5.801, 19.089], [10.272, 2.238, 24.366], [2.886, 0.434, 20.184], [9.268, 9.203, 20.379], [2.579, 9.243, 24.312], [2.577, 5.744, 24.313], [3.874, 0.488, 23.942], [8.113, 3.981, 20.306], [9.275, 2.297, 20.514], [2.914, 3.985, 20.256], [3.994, 2.21, 20.479], [4.302, 3.979, 18.666], [6.869, 4.008, 18.624], [5.504, 9.222, 18.727], [2.624, 7.49, 22.354], [1.498, 9.245, 20.629], [5.018, 5.737, 24.364], [1.511, 0.516, 18.658], [7.828, 5.741, 24.318], [6.789, 0.55, 18.836], [5.4, 2.155, 19.015], [0.093, 3.99, 22.552], [6.754, 9.219, 20.65], [0.094, 7.49, 22.552], [10.272, 9.24, 24.365], [9.124, 7.489, 23.944], [1.536, 4.009, 18.748], [1.492, 2.226, 20.687], [5.448, 5.845, 18.987], [9.262, 5.701, 20.487], [0.19, 9.223, 18.852], [3.872, 3.987, 23.942], [7.874, 0.49, 22.36], [8.183, 4.161, 16.021], [7.83, 2.241, 24.319], [7.875, 7.488, 22.36], [0.264, 2.16, 19.076], [1.484, 5.741, 20.702], [6.461, 2.24, 22.844], [4.253, 0.547, 18.574], [6.698, 2.332, 20.673], [4.245, 7.433, 18.542], [2.623, 0.49, 22.356], [5.346, 0.49, 22.552], [9.126, 0.488, 23.943], [0.095, 0.49, 22.548], [1.209, 5.741, 22.838], [2.892, 7.536, 20.194], [5.02, 2.238, 24.369], [6.462, 9.239, 22.842], [8.134, 0.457, 20.308], [5.348, 7.488, 22.551], [9.124, 3.989, 23.946], [7.829, 9.242, 24.317], [8.11, 7.501, 20.228], [2.621, 3.99, 22.358], [10.271, 5.74, 24.367], [8.124, 0.506, 16.63], [10.265, 3.742, 10.986], [-0.151, 9.391, 16.879], [9.496, 0.558, 18.77], [4.021, 9.235, 20.317], [9.179, 7.422, 15.972], [7.481, 7.674, 11.942], [9.434, 0.749, 14.397], [6.595, 3.996, 16.841], [2.81, 2.805, 14.962], [3.311, 9.701, 13.318], [5.082, 0.229, 14.858], [5.854, 9.484, 16.815], [5.958, 2.384, 16.734], [9.732, 3.946, 16.86], [1.24, 0.444, 15.389], [0.16, 5.408, 16.818], [2.873, 4.985, 16.527]]}, "run_times": ["melt and quench of 2 cells with the learned potential PET-MAD, 64 runs (162 atoms): 2,371 to 5,927 s each on 4 vCPUs (AMD EPYC, Intel Xeon).", "r²SCAN relaxation, 126 runs (162 atoms): 121 to 983 s each on 16 vCPUs (AMD EPYC, Intel Xeon).", "HSE06 single point, 4 runs (162 atoms): 377 to 1,024 s each on 16 vCPUs (AMD EPYC, Intel Xeon).", "r²SCAN relaxation (162 atoms): 635 s on 16 vCPUs (AMD EPYC)."]}